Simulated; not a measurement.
{"formula": "Ti3Co20B6", "space_group": "Fm-3m", "property": "electric field gradients and quadrupole couplings", "method": {"name": "r²SCAN", "program": "dft", "known_error": "In our tests on 74 crystals, none a known magnet or with a U, 83 quadrupole couplings lay typically 10% from the measured ones, but small ones can be far off, and in four salts with nearly degenerate d orbitals Fe's Mössbauer splittings were mostly 1.6 to 3 times too large."}, "notes": ["The gradients are for atoms at rest. Vzz is the tensor's principal value of largest size. A coupling is the size of eQVzz/h, for the isotope's tabulated quadrupole moment Q (Stone, IAEA, INDC(NDS)-0833, 2021). A site's number counts its element's sites in the structure's order.", "The gradients are those of the magnetic state, whose order, uneven filling of the orbitals or slight distortion can give a site a gradient or an asymmetry that the structure's symmetry forbids. Where it makes a site's atoms differ, the largest is given. An NQR line leaves out the hyperfine field of that order, which would split it.", "The remaining notes are on the crystal's structure and ground state.", "r²SCAN puts the magnetic metals Cr, Fe and Co too low in energy beside many of their compounds, so one that has been made can seem unstable, most of all where that element is among its competing phases.", "r²SCAN can give a metal moments that are too large, or that the real one lacks, and can choose the wrong order."], "caution": "Some of these results are doubtful; see the notes after them.", "structure": {"cell": {"a": 10.459}, "sites": [["Ti", "4a", 0, 0, 0], ["Ti", "8c", 0.25, 0.25, 0.25], ["Co", "32f", 0.383, 0.383, 0.383], ["Co", "48h", 0, 0.1735, 0.1735], ["B", "24e", 0.2686, 0, 0]], "relaxed_in": "r²SCAN", "starting_structure": "a calculated one from the Materials Project"}, "values": {"sites": {"Ti1": {"Vzz_1e21_V_per_m2": 0.0}, "Ti2": {"Vzz_1e21_V_per_m2": 0.0}, "Co1": {"Vzz_1e21_V_per_m2": 0.09, "asymmetry": 0.0, "isotope": "59Co", "quadrupole_coupling_size_MHz": 0.947, "highest_NQR_line_MHz": 0.203}, "Co2": {"Vzz_1e21_V_per_m2": 5.12, "asymmetry": 0.47, "isotope": "59Co", "quadrupole_coupling_size_MHz": 52.0, "highest_NQR_line_MHz": 10.9}, "B": {"Vzz_1e21_V_per_m2": 0.28, "asymmetry": 0.0, "Vzz_axis": "along ⟨100⟩", "isotope": "11B", "quadrupole_coupling_size_MHz": 0.273, "highest_NQR_line_MHz": 0.136}}}, "ground_state": {"method": "r²SCAN", "program": "dft", "energy_above_hull_meV_per_atom": 77, "magnetic_order": "ferromagnetic"}, "notes_on_the_results": {"notes": ["Among the atoms of B, Vzz lies along 3 different directions.", "By Löwdin's projections, B's p orbital along the axis of Vzz holds 0.99 electrons, and the two across it 1.02 each on average. These counts move charge from anions to cations, so they compare only between sites with like neighbours, and to about 0.03 electron. In our tests an imbalance of under 0.2 electron followed the gradient poorly.", "At Co1 and Co2, a coarser mesh of k-points may change the gradient by up to a quarter, or by 0.04 × 10²¹ V/m² where it is small."]}, "run_times": {"this_property": ["r²SCAN single point with electric field gradients, 2 runs (29 atoms, spin-polarised): 39 s (7×7×7 k-mesh) and 40 s (6×6×6 k-mesh) on 16 vCPUs (AMD EPYC).", "r²SCAN single point (29 atoms, 7×7×7 k-mesh, spin-polarised): 54 s on 16 vCPUs (AMD EPYC).", "Together these used 35 vCPU-minutes."]}}